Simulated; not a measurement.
{"formula": "AmBO3", "space_group": "Pnma", "property": "relaxed structure and formation energy", "method": {"name": "r²SCAN", "program": "dft", "known_error": "On compounds of Pa to Cm in our tests, with or without rVV10, it missed over 50 measured formation enthalpies by 0.07 to 0.08 eV per atom and 147 volumes by 2.2% on average."}, "notes": ["DFT took every step of the relaxation. No distortion of lower symmetry was looked for, except any that an order of spins or orbitals brings, so the crystal may be unstable against one.", "The values with spin–orbit coupling rest on a further run, with no atom moved and the spins started along c. All the others leave it out. With Pa to Cm we haven't tested the coupling's effect on the formation energy against measurement, and it can differ much between functionals and between programs.", "The hull is built from a list of measured and predicted phases of these elements, in the same method. Most of those were relaxed by a learned potential and then loosely by DFT, which in a few left the potential's cell as it was.", "In our tests the cohesive energies of Th to Cm missed by up to 1 eV per atom.", "The density takes Am's mass number as 243.", "A label such as O1 counts that element's sites, in the structure's order.", "Nearly all the compounds of Am from which the hull is built are copies of like elements' compounds, so a missing competing phase is likelier than usual.", "A partly filled 5f shell has several states in r²SCAN, and a calculation can end in one that is up to 0.1 eV per atom above the lowest, with another gap and another ranking of the magnetic orders. In our tests against measurement, r²SCAN bound trivalent americium too weakly, by about 0.8 eV for each Am atom, and tetravalent by 0.4. So it can make americium divalent where it really isn't.", "The moments on americium are the spins alone, without the orbital moment. In trivalent americium, the usual kind, the orbital moment cancels the spin, so americium may really have no moment.", "Americium has no stable isotope, so this crystal is radioactive.", "Its two gaps alone don't show whether spin–orbit coupling has inverted the bands.", "With spin–orbit coupling a gap in r²SCAN is usually too narrow, unless the bands are inverted, so it needn't be nearer the real one than the gap without.", "r²SCAN can choose the wrong magnetic order, or give one to a crystal that really has none."], "structure": {"cell": {"a": 5.759, "b": 5.053, "c": 7.987}, "sites": [["Am", "4c", 0.2408, 0.25, 0.0861], ["B", "4c", 0.087, 0.25, 0.7369], ["O", "4c", 0.0997, 0.25, 0.5674], ["O", "8d", 0.0935, 0.0164, 0.825]], "relaxed_in": "r²SCAN", "before_relaxation": {"source": "a guess, made by putting other elements into another crystal's structure, with its cell estimated from like compounds, by learned potentials and a fit to DFT's volumes", "space_group": "Pnma", "cell": {"a": 5.718, "b": 5.043, "c": 8.093}, "sites": [["Am", "4c", 0.244, 0.25, 0.0865], ["B", "4c", 0.0859, 0.25, 0.7398], ["O", "4c", 0.0958, 0.25, 0.5712], ["O", "8d", 0.094, 0.0153, 0.826]]}}, "values": {"formation_energy_eV_per_atom": -3.016, "energy_above_hull_meV_per_atom": 22, "cohesive_energy_eV_per_atom": 6.42, "band_gap_eV": 0.76, "gap_is_direct": false, "least_direct_gap_eV": 0.78, "density_g_per_cm3": 8.63, "volume_Å3_per_atom": 11.62, "magnetic_order": "antiferromagnetic", "kind_of_order_is_decided_in_this_method": true, "net_moment_μB_per_formula_unit": 0.0, "formation_energy_with_spin_orbit_eV_per_atom": -3.033, "band_gap_with_spin_orbit_eV": 0.42, "dimensions_of_bonding": 3, "is_polar": false, "nearest_neighbours_Å": {"B–O": 1.36, "Am–O": 2.4}, "neighbours": {"Am": "9 O at 2.40 to 2.69 Å", "B": "3 O (1 at 1.36 and 2 at 1.37 Å)", "O1": "1 B at 1.36 Å and 3 Am (1 at 2.40 and 2 at 2.69 Å)", "O2": "1 B at 1.37 Å and 3 Am (1 at 2.45, 1 at 2.52 and 1 at 2.54 Å)"}, "shortest_distances_of_other_pairs_Å": {"Am–B": 2.93, "Am–Am": 3.89}, "lowest_mixture_of_other_formulas": [{"formula": "Am2B4O9", "space_group": "P-1", "share_of_atoms": 0.75, "formation_energy_eV_per_atom": -2.883, "structure_is_by_analogy": true}, {"formula": "Am2O3", "space_group": "Ia-3", "share_of_atoms": 0.25, "formation_energy_eV_per_atom": -3.215}], "energy_above_that_mixture_meV_per_atom": -50}, "notes_on_the_results": {"notes": ["Through its 9 O, Am shares edges with 6 Am and 3 B, and corners with 6 Am and 3 B. Through its 3 O, B shares edges with 3 Am, and corners with 3 Am.", "The formation energy is relative to distorted double hcp Am (antiferromagnetic in r²SCAN, unlike the real metal), α-rhombohedral B and O₂ molecules.", "The crystal lies 22 meV per atom above another structure of this formula, one built by analogy with a form of YBO₃, in space group Cmcm. That structure has a formation energy of −3.038 eV per atom and 11.9 Å³ per atom, and is listed with 30 atoms in its primitive cell. On its own mesh of k-points, that structure's gap is 0.8 eV in r²SCAN (a full calculation may find another magnetic order, and a gap that differs by about 1 eV).", "The relaxed crystal is itself among the listed phases, one built by analogy with a form of CeBO₃.", "The band gap is indirect, from the zone-boundary point k = (0.5, 0, 0) to a point near k = (0.5, 0.34, 0). The least direct gap lies at a point near k = (0, 0.34, 0). r²SCAN puts the filled 5f levels of americium too high and the empty ones too low, so the real gap may be much wider than r²SCAN's, as it was by 1.5 to 2 eV in our tests of three dioxides. Here k is in the reciprocal axes of the conventional cell."]}, "run_times": {"relaxation_and_ground_state": ["r²SCAN single point, 6 runs (20 atoms, spin-polarised): from 60 s (36 k-points) to 96 s (90 k-points, light settings) on 4 vCPUs (Intel Xeon), summing to 7.6 min.", "r²SCAN single point, 12 runs (spin-polarised): from 22 s (40 atoms, 40 k-points, light settings) to 60 s (20 atoms, 192 k-points) on 16 vCPUs (Intel Xeon), summing to 7.4 min.", "r²SCAN relaxation (20 atoms, 90 k-points, spin-polarised, 10 steps): 2.2 min on 16 vCPUs (Intel Xeon).", "r²SCAN single point with band energies, 3 runs (20 atoms, spin-polarised): from 33 s (72 k-points, bands at 15 k-points) to 1.8 min (180 k-points, bands at 25 k-points) on 16 vCPUs (Intel Xeon), summing to 3.8 min.", "r²SCAN+SOC single point with band energies, 2 runs (20 atoms, 72 k-points): 7.3 min (bands at 15 k-points) and 19 min (with a search for the band edges over many further k-points) on 16 vCPUs (Intel Xeon).", "Together these used 11 vCPU-hours."]}}